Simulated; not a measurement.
{"fragment": "H", "formula": "H", "covered_by": "I*, 4 in the cell, or 3.9 a nm²", "face": "Ir(111)", "about": "Part of a network of reactions for the thermal atomic layer deposition of Ir on itself. The slab was cut from the crystal at rev-vdW-DF2's lattice (a = 3.859 Å), and is 11.1 Å thick, with its lowest 67% of atoms held. In rev-vdW-DF2's tests of this slab with Cl, CO and an adatom, a finer k-mesh than the energies' moved an energy of adsorption by up to 0.02 eV (1.0%), a wider cell (where the site was the same) by 0.05 eV (2.3%), and more held layers by 0.06 eV (2.9%), where the percentages are of those energies' mean size.", "method": "Plane-wave PAW DFT in our DFT code. rev-vdW-DF2 made the structures and vibrations, from starts that learned potentials proposed, and r²SCAN+rVV10, optB88-vdW and RPBE are single points on those structures. optB88-vdW is close kin to rev-vdW-DF2, so their agreement shows little. RPBE has no dispersion, so it binds large fragments too weakly, to the slab and to each other. A star marks what is adsorbed. Energies are electronic, with no zero-point energy unless they say so. PET-MAD ran with D3 dispersion. The slab is Ir96, with its lowest 64 atoms held, in a cell of 1.03 nm² by 27.5 Å, with a dipole correction. Its k-mesh is 2×2 shifted for structures and 3×3 shifted for energies, which are extrapolated from a Gaussian smearing of 0.2 eV. Each energy had a search for lower electronic states. rev-vdW-DF2's also tested for a magnet, and the other methods have spin only where it found one. In a bond or a structure the slab's atoms are marked (s) and the layer's (l), and z is from the slab's highest atom under the layer alone. Atoms count as bonded within 1.22 times the sum of their covalent radii plus 0.1 Å, and hollows of different stacking aren't told apart. Wavenumbers are with the slab held still, so by the reduced mass the stretch of a bond to one of its atoms is too low, by up to about half where that atom is much the lighter. The layer is held still too, so the stretch of a heavy atom's bond to one of its light atoms can be several times too low. The layer's copies are spectators, and whatever the equation names is added to them. Every structure has that same count, which stay whole on the slab but are arranged anew, and its energy is taken against the layer alone, as its own search arranged it, which needn't be the lowest way. What is added can squeeze the spectators into the rest of a small cell, which can cost more than on a wide face at this coverage. Only a metal atom that is added, bare or in a complex, may bond to spectators, and not if one of its ligands is their like. Any other bond to one counts as another species, and so as another step. Whether such a layer would form, or last at a process's temperature, isn't tested here.", "the_layer_alone_in_rev-vdW-DF2": {"copies_by_their_bonds": {"I to 3 Ir": 4}}, "known_errors": ["Against 9 binding energies of H, O and small molecules on Ru, Rh and Ir, derived from measurements, the mean absolute error was 0.33 eV (29% of the mean size) in rev-vdW-DF2, 0.49 (43%) in r²SCAN+rVV10, 0.33 (29%) in optB88-vdW and 0.29 (25%) in RPBE. In rev-vdW-DF2, all of them were too strong. RPBE's error is mostly that of NH₃ and two alkanes, which it binds too weakly or not at all. In rev-vdW-DF2, 7 differences between them of over 0.2 eV (0.61 on average) were 25% off, and 100% had the right sign. So rev-vdW-DF2 missed our pass mark (0.2 eV and 25%, with differences under 50% off and 85% right in sign). Trends between faces are barely tested. No measured case had a halogen, a precursor or a large ligand, or was on Mo or a compound.", "That check is of clean faces. Among spectators only two values were checked, water's binding among O on Ru and CO's barrier to burning among O on Rh (with 0.44 of a layer, against the measured 0.5), and the mean absolute error was 0.18 eV (20% of the mean size) in rev-vdW-DF2, 0.33 (37%) in r²SCAN+rVV10, 0.18 (21%) in optB88-vdW and 0.27 (30%) in RPBE. These are too few for a pass.", "A lower arrangement may exist. A fragment that is no step's reactant has seldom had such a start.", "Of 161 random states and tops on covered faces, a search twice as long from another seed found one lower by over 0.1 eV for 29 (18%), by 1.12 eV at most, and only a higher one for 25. It found one for 1 of the 2 that had none.", "In 14 random cases with no spin in the narrower cells, VASP's r²SCAN+rVV10 gave the saddles' heights over their two ends within 0.008 eV of this program's on average (1.0% of their mean size), and 0.04 eV at worst."], "search": "The learned potential PET-MAD relaxed 56 starts, and then 32 changes to the lowest. Another learned potential relaxed the lowest again. DFT relaxed 5 of the proposed structures.", "reaction": "0.5 H2(g) → H*", "its_energy_eV": {"covered": {"rev-vdW-DF2": -0.44, "r²SCAN+rVV10": -0.56, "optB88-vdW": -0.41, "RPBE": -0.25, "range": "0.31 eV, 75% of their mean size (0.15 eV without RPBE)", "signs": "agree"}, "clean": {"rev-vdW-DF2": -0.5, "r²SCAN+rVV10": -0.62, "optB88-vdW": -0.47, "RPBE": -0.37}}, "rise_from_the_clean_face_eV": {"rev-vdW-DF2": 0.06, "r²SCAN+rVV10": 0.06, "optB88-vdW": 0.06, "RPBE": 0.12, "range": "0.06 eV, of values near zero (0.00 eV without RPBE)", "signs": "agree"}, "in_rev-vdW-DF2": {"bonded": "H to 1 Ir", "bonded_on_the_clean_face": "H to 1 Ir", "bonds_to_the_slab_Å": {"H1–Ir(s)": [1.6]}, "bader_charge_e": -0.08, "work_function_eV": {"the_layer_alone": 4.31, "with_it": 4.38}, "wavenumbers_cm-1": "407 422 2104", "to_the_nearest_spectators_Å": ["H1–I(l) 4.18", "H1–I(l) 4.18", "H1–I(l) 4.21"], "structure_Å": "H1 0.00 0.00 1.66; Ir(s) -0.01 0.01 0.06; I(l) -2.76 -3.09 2.22; I(l) 4.06 -0.81 2.22; I(l) -1.33 3.95 2.22"}, "run_times": ["a search for a fragment's layers with the learned potential PET-MAD (106 atoms): 1,643 s on 16 vCPUs (AMD EPYC).", "anneals by molecular dynamics, and relaxations with a learned potential, and not DFT (100 atoms): 88 s on one shared H100.", "relaxations with a learned potential, and not DFT, 2 runs (100 to 101 atoms): 1 s each on one shared H100.", "rev-vdW-DF2 relaxation of a slab in our DFT code, 9 runs (100 to 101 atoms): 98 to 160 s each on 16 vCPUs (AMD EPYC).", "rev-vdW-DF2 single point on a slab in our DFT code, with a search for lower electronic states, 3 runs (100 to 101 atoms): 185 to 641 s each on 16 vCPUs (AMD EPYC, Intel Xeon).", "a search for a fragment's poses with the learned potential PET-MAD (97 atoms): 74 s on 16 vCPUs (Intel Xeon).", "a search for a fragment's poses among spectators with the learned potential PET-MAD (101 atoms): 221 s on 16 vCPUs (Intel Xeon).", "r²SCAN+rVV10 single point on a slab in our DFT code, with a search for lower electronic states, 2 runs (100 to 101 atoms): 248 to 266 s each on 16 vCPUs (AMD EPYC).", "optB88-vdW single point on a slab in our DFT code, with a search for lower electronic states, 2 runs (100 to 101 atoms): 84 to 170 s each on 16 vCPUs (AMD EPYC, Intel Xeon).", "RPBE single point on a slab in our DFT code, with a search for lower electronic states, 2 runs (100 to 101 atoms): 77 to 178 s each on 16 vCPUs (AMD EPYC, Intel Xeon).", "rev-vdW-DF2 force constants of an adsorbate by finite differences in our DFT code (101 atoms): 179 s on 16 vCPUs (AMD EPYC)."]}